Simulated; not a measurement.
{"formula": "CaMn3V4O12", "space_group": "C2/m", "property": "core-level shift in X-ray photoemission", "of": {"line": "Mn 2p", "reference": "ferromagnetic MnP, in space group 62"}, "method": {"name": "r²SCAN without a U or spin–orbit coupling, with a core electron lifted to the Fermi level on one atom in a supercell of 80 atoms, and the valence electrons relaxed (ΔSCF). Our own script subtracts the reference crystal's result", "program": "VASP 6.6.1", "known_error": "Our only tests on magnets were ten lines of Fe, Co, Ni, NiO, Co₃Sn₂S₂, CuBi₂O₄ and VN (to which r²SCAN gives moments), of which divalent Cu's lay 1.5 eV below the measured one, and the others from 0.7 below to 0.4 above, while in ionic oxides without moments most lines were about 1 eV too high."}, "notes": ["The sites of Mn are numbered as the structure lists them, and a value without a site is the mean over its atoms.", "A positive shift is a higher binding energy than the reference's. The initial-state part is from the level's depth in the ground state, and the screening part is positive where the hole is screened less well than in the reference. Satellites, vibrations and surfaces are left out.", "The level's depth is from the crystal's own cell, and the screening part from two runs of the supercell with the same settings, with the hole and without. There the hole's atom is a species of its own, and the others may have softer PAW files.", "The reference was calculated at its measured structure.", "The remaining notes are on the crystal's structure and ground state.", "r²SCAN+U can choose the wrong magnetic order, or give one to a crystal that really has none.", "With a U, an order of the d orbitals can distort a crystal far more than it really does."], "caution": "Some of these results are doubtful; see the notes after them.", "values": {"binding_energy_from_the_fermi_level_eV": 639.82, "binding_energy_shift_eV": 1.12, "initial_state_part_eV": 0.56, "screening_part_eV": 0.55, "binding_energy_from_the_fermi_level_by_site_eV": {"Mn1": 639.71, "Mn2": 639.82, "Mn3": 639.93}, "binding_energy_shift_by_site_eV": {"Mn1": 1.01, "Mn2": 1.12, "Mn3": 1.23}, "initial_state_part_by_site_eV": {"Mn1": 0.35, "Mn2": 0.61, "Mn3": 0.73}, "screening_part_by_site_eV": {"Mn1": 0.66, "Mn2": 0.51, "Mn3": 0.5}, "counted_from": "the Fermi level", "reference_counted_from": "the Fermi level"}, "structure": {"cell": {"a": 10.417, "b": 7.455, "c": 7.36, "beta": 134.71}, "sites": [["Ca", "2a", 0, 0, 0], ["Mn", "2b", 0, 0.5, 0], ["Mn", "2c", 0, 0, 0.5], ["Mn", "2d", 0, 0.5, 0.5], ["V", "4e", 0.25, 0.25, 0], ["V", "4f", 0.25, 0.25, 0.5], ["O", "4i", 0.3083, 0, 0.129], ["O", "4i", 0.3106, 0, 0.4937], ["O", "8j", 0.0026, 0.1786, 0.3067], ["O", "8j", 0.1824, 0.3032, 0.1745]], "relaxed_in": "r²SCAN+U (U = 1.7 eV on Mn and 1 eV on V)", "starting_structure": "a calculated one from the Materials Project"}, "ground_state": {"method": "r²SCAN+U", "program": "our DFT code", "energy_above_hull_meV_per_atom": 25, "magnetic_order": "ferromagnetic", "kind_of_order_is_decided_in_this_method": false}, "notes_on_the_results": {"notes": ["The spins were started in the crystal's ferromagnetic order, but without its U. The calculated moment on Mn, if it is real, would split the line into a multiplet. That is left out, since the level is averaged over both spins, so a spectrum's tallest peak may lie elsewhere. The hole changes its atom's valence moment from 3.7 to 3.2 μB at Mn1, from 3.6 to 3.1 μB at Mn2 and from 3.5 to 3.0 μB at Mn3. A real line then has satellites, and this is the energy of its best screened part.", "A magnetic oxide or halide that has no gap here may be a false metal, whose orbitals can rearrange throughout the supercell once the hole lowers the symmetry, and so make the hole too cheap. A cell of 40 atoms gives the same cost within 0.1 eV, which shows no sign of such a rearrangement. It doesn't tell whether the real crystal has a gap.", "In the reference, the hole changes its atom's moment from 1.9 to 0.3 μB, which is part of the screening there.", "The remaining notes are on the crystal's structure and ground state.", "The crystal's relaxation began in space group Im-3 with 20 atoms in the primitive cell, and didn't keep that symmetry.", "The crystal comes out as a metal with its U, which suits insulators: a U favours moments, and an order of charges or orbitals that would open a gap can be missed."]}, "run_times": {"this_property": ["VASP, r²SCAN ground state with its core levels, 2 runs (spin-polarised): 4.5 min (8 atoms, 896 k-points) and 38 min (20 atoms, 500 k-points) on 16 vCPUs.", "VASP, r²SCAN ΔSCF core-level binding energy from a ground state and a core-hole run, 7 runs (spin-polarised): from 39 min (32 atoms, 4×4×4 k-mesh) to 3.9 h (80 atoms, 3×3×3 k-mesh) on 16 vCPUs, summing to 15 h.", "Together these used 252 vCPU-hours.", "Its runs, timed or not, include those on its reference."]}}